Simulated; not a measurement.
{"material": "MoSi₂ on ZnSe(110)", "family": "semiconductors under one contact", "design": {"semiconductor": "ZnSe", "face": "(110)", "contact": "MoSi2"}, "name": "MoSi₂ on ZnSe(110)", "semiconductor": "ZnSe", "semiconductor_face": "(110)", "contact": "MoSi2", "contact_structure": "MoSi₂ type", "contact_space_group": "I4/mmm", "spin": "none, so any magnetic order is left out", "terminating_element": null, "segregated_element": null, "method": "Periodic cells of alternating semiconductor and contact, each with two interfaces and its own orientation of the contact, which takes the strain. The learned potential PET-MAD chose each cell's endings and arrangement. Our DFT code then relaxed all but the semiconductor's middle in r²SCAN (PAW, 480 eV). A barrier joins r²SCAN's Fermi level to the bulk's HSE06 band edges through the electrostatic potential in that middle, with spin–orbit coupling in the valence edge. It and the interface energy are means of the cell's two interfaces. The interface energy is against the bulk semiconductor and the strained contact, whose strain energy is the learned potential's, at the chemical potentials given, which are in the middle of any range that is left free, and against the pure element for any added atoms. That with no reservoir has each cell at the potentials that favour it least, of those that the two crystals allow. A relaxation has settled once its forces are under 0.12 eV/Å and the next step promises under 0.03 eV, or once they are under 0.35 eV/Å and two steps have gained under 0.03 eV.", "check_against_measurements": {"summary": "The calculated electron barriers were compared with 84 published values, for cleanly laid metals and a few silicides on 16 semiconductors, and their difference between two semiconductors under one contact was 0.42 eV off (root mean square), or 0.38 eV without two partly finished cases. Diamond, SiC, GaN and ZnO were then set aside, as their barriers had been 0.6 to 1.2 eV off in separate checks of changing the contact, and on the other eleven it was 0.30 eV off, against 0.58 eV for predicting none, with barriers that were 0.16 eV too low on average, and nearly 0.4 eV on ZnS, ZnTe and CdTe. The difference between two contacts on one III–V crystal was worse than predicting none, and so was that between two nitrides or other such compounds on Si or Ge. On Ge, counting a later comparison, six of the seven contacts that were calculated under 0.35 eV measure 0.49 to 0.60. The ordered alloys, InAs, GaSb, AlSb, AlP, BP, BAs, BeTe, CdSe, the polar faces of CdS, compound contacts on any of these but Si and Ge, hole barriers, interface energies and the effect of changing the face are unchecked.", "properties": {"electron barrier": {"bar": "missed, with an error in a change of 0.42 eV, against a bar of 0.40 and 1.50 for predicting no change, once two partly finished cases are counted", "least_change_taken_as_resolved": "0.45 eV"}}, "failed": {"a barrier's change between two contacts on one III–V crystal": "an error in a change of 0.22 eV, against a bar of 0.40 and 0.17 for predicting no change", "a barrier's change between two nitrides or other such compounds on Si or Ge": "an error in a change of 0.36 eV, against a bar of 0.40 and 0.26 for predicting no change"}}, "notes": ["every interface is clean and at 0 K; the search lets the outer 3 to 4 Å of each crystal mix, which for a reactive metal can take up most or all of the contact, as that may be only 11 Å thick", "the search is short and can miss the lowest arrangement, and the barriers have no image lowering or band bending", "the k-mesh is shifted to leave out the zone's centre, so states at a band's very edge aren't sampled; a negative barrier means that the Fermi level lies in the band, and its size is rough", "VASP supplied the band edges' small steps from the k-mesh to the true extrema, and the spin–orbit shift"], "caution": "Some of these results are doubtful; see the notes after them.", "electron_barrier_eV": 0.98, "hole_barrier_eV": 1.32, "hse06_band_gap_eV": 2.29, "interface_energy_J_per_m2": 2.03, "interface_energy_with_no_reservoir_J_per_m2": 2.2, "values_are": "means over the cells", "cells_without_a_result": 0, "barrier_standard_error_eV": 0.07, "barrier_standard_error_is": "from the 0.14 eV by which such a contact's cells usually scatter", "chemical_potentials_against_the_elements_eV": {"Zn": -0.85, "Se": -0.85, "Mo": -0.71, "Si": -0.35}, "cells": [{"contact_face": "(110)", "contact_strains_percent": [2.3, 0.4], "area_angstrom2": 90.8, "formula": "Mo30Se52Si60Zn52", "electron_barrier_eV": 0.85, "hole_barrier_eV": 1.44, "interface_energy_J_per_m2": 2.09, "k_mesh": [4, 2, 1], "largest_force_eV_per_angstrom": 0.071, "relaxation_settled": true, "thickest_mixed_layer_angstrom": 0.0, "contact_atoms": 90, "contact_atoms_over_3.6_angstrom_from_the_semiconductors": 60, "structure_from_the_learned_potential": {"lattice_angstrom": [[-8.015, 0.0, 0.0], [-4.007, -11.334, 0.0], [1.993, 5.64, 40.03]], "species": ["Si", "Si", "Si", "Si", "Si", "Si", "Si", "Si", "Si", "Mo", "Mo", "Mo", "Mo", "Si", "Mo", "Si", "Mo", "Si", "Si", "Si", "Mo", "Si", "Mo", "Mo", "Si", "Mo", "Si", "Si", "Si", "Si", "Zn", "Zn", "Zn", "Zn", "Se", "Se", "Se", "Se", "Se", "Se", "Se", "Zn", "Zn", "Zn", "Se", "Zn", "Zn", "Zn", "Zn", "Zn", "Se", "Se", "Se", "Se", "Se", "Se", "Se", "Se", "Zn", "Zn", "Zn", "Zn", "Se", "Se", "Se", "Se", "Zn", "Zn", "Zn", "Zn", "Se", "Se", "Se", "Se", "Zn", "Zn", "Zn", "Zn", "Se", "Se", "Se", "Se", "Zn", "Zn", "Zn", "Zn", "Se", "Se", "Se", "Se", "Zn", "Zn", "Zn", "Zn", "Se", "Se", "Se", "Se", "Zn", "Zn", "Zn", "Zn", "Se", "Se", "Se", "Se", "Zn", "Zn", "Zn", "Zn", "Se", "Se", "Se", "Se", "Zn", "Zn", "Zn", "Zn", "Zn", "Se", "Zn", "Zn", "Zn", "Se", "Se", "Se", "Se", "Se", "Se", "Se", "Zn", "Zn", "Zn", "Zn", "Si", "Si", "Si", "Si", "Si", "Mo", "Mo", "Mo", "Si", "Mo", "Si", "Si", "Si", "Mo", "Si", "Mo", "Si", "Mo", "Mo", "Mo", "Mo", "Si", "Si", "Si", "Si", "Si", "Si", "Si", "Si", "Si", "Si", "Si", "Si", "Si", "Si", "Mo", "Mo", "Mo", "Mo", "Mo", "Si", "Si", "Si", "Si", "Si", "Si", "Si", "Si", "Si", "Si", "Mo", "Mo", "Mo", "Mo", "Mo", "Si", "Si", "Si", "Si", "Si"], "cartesian_positions_angstrom": [[-7.825, -2.954, -16.649], [-9.116, -5.168, -16.63], [-3.813, -5.202, -16.631], [-3.818, -9.75, -16.625], [-5.13, -7.429, -16.625], [-1.115, -0.624, -16.622], [-9.14, -9.715, -16.613], [-3.815, -0.666, -16.616], [-5.138, -2.928, -16.612], [-2.49, -2.922, -16.657], [-10.478, -7.469, -16.645], [-6.47, -0.656, -16.652], [-6.456, -5.182, -16.65], [-7.82, -7.458, -16.571], [-6.481, -9.726, -16.618], [-1.84, -1.793, -14.493], [-8.505, -4.025, -14.476], [-7.131, -1.803, -14.49], [-9.829, -6.278, -14.461], [-5.82, -8.593, -14.453], [-4.465, -6.353, -14.436], [-3.104, -8.623, -14.437], [-4.487, -1.767, -14.421], [-8.516, -8.568, -14.384], [-9.818, -10.874, -14.381], [-4.485, -10.898, -14.375], [-3.122, -4.06, -14.387], [-7.153, -10.809, -14.343], [-5.812, -4.142, -14.323], [-7.142, -6.249, -14.184], [-1.873, -2.942, -12.144], [-6.264, -2.713, -12.125], [-10.027, -8.49, -12.037], [-5.736, -8.932, -11.971], [-8.125, -1.022, -11.97], [-4.044, -7.074, -11.934], [-7.768, -7.398, -11.934], [-4.046, -1.657, -11.83], [-6.118, -4.228, -10.159], [-1.979, -4.278, -10.073], [-9.977, -9.87, -10.02], [-4.06, -5.57, -10.03], [-8.041, -5.721, -10.018], [-4.035, -0.016, -10.007], [-6.002, -10.018, -9.866], [-7.941, 0.068, -9.828], [-6.01, -2.89, -8.053], [-2.003, -2.86, -8.035], [-10.023, -8.474, -7.997], [-6.004, -8.464, -7.977], [-4.014, -7.04, -8.046], [-4.018, -1.455, -8.017], [-8.014, -7.082, -8.006], [-7.996, -1.468, -7.973], [-10.018, -9.918, -6.011], [-6.011, -9.918, -6.011], [-6.011, -4.25, -6.011], [-2.004, -4.25, -6.011], [-8.014, -5.667, -6.011], [-4.007, -5.667, -6.011], [-4.007, 0.0, -6.011], [0.0, 0.0, -6.011], [-8.014, -7.084, -4.007], [-4.007, -7.084, -4.007], [-4.007, -1.417, -4.007], [-8.014, -1.417, -4.007], [-6.011, -2.834, -4.007], [-2.004, -2.834, -4.007], [-6.011, -8.501, -4.007], [-10.018, -8.501, -4.007], [-6.011, -4.25, -2.004], [-2.004, -4.25, -2.004], [-6.011, -9.918, -2.004], [-10.018, -9.918, -2.004], [-4.007, 0.0, -2.004], [0.0, 0.0, -2.004], [-4.007, -5.667, -2.004], [-8.014, -5.667, -2.004], [-4.007, -1.417, 0.0], [-8.014, -1.417, 0.0], [-4.007, -7.084, 0.0], [-8.014, -7.084, 0.0], [-6.011, -8.501, 0.0], [-10.018, -8.501, 0.0], [-2.004, -2.834, 0.0], [-6.011, -2.834, 0.0], [-6.011, -9.918, 2.004], [-10.018, -9.918, 2.004], [-2.004, -4.25, 2.004], [-6.011, -4.25, 2.004], [-4.007, -5.667, 2.004], [-8.014, -5.667, 2.004], [0.0, 0.0, 2.004], [-4.007, 0.0, 2.004], [-4.007, -7.084, 4.007], [-8.014, -7.084, 4.007], [-8.014, -1.417, 4.007], [-4.007, -1.417, 4.007], [-2.004, -2.834, 4.007], [-6.011, -2.834, 4.007], [-10.018, -8.501, 4.007], [-6.011, -8.501, 4.007], [-2.004, -4.25, 6.011], [-6.011, -4.25, 6.011], [-10.018, -9.918, 6.011], [-6.011, -9.918, 6.011], [0.0, 0.0, 6.011], [-4.007, 0.0, 6.011], [-8.014, -5.667, 6.011], [-4.007, -5.667, 6.011], [-3.988, -1.468, 7.973], [-4.005, -7.084, 8.006], [-8.024, -1.456, 8.016], [-8.021, -7.042, 8.045], [-10.01, -8.466, 7.978], [-6.015, -8.476, 7.998], [-6.009, -2.858, 8.032], [-2.002, -2.892, 8.054], [-3.933, 0.066, 9.829], [-10.01, -10.024, 9.862], [-8.042, -0.023, 10.01], [-4.027, -5.72, 10.015], [-8.066, -5.573, 10.028], [-5.968, -9.874, 10.019], [-5.982, -4.284, 10.065], [-2.106, -4.227, 10.162], [-8.035, -1.665, 11.831], [-3.771, -7.401, 11.934], [-8.048, -7.079, 11.931], [-4.112, -1.027, 11.968], [-9.756, -8.909, 11.95], [-6.024, -8.504, 12.041], [-2.24, -2.708, 12.131], [-5.867, -2.963, 12.139], [-3.139, -6.269, 14.188], [-1.804, -4.163, 14.324], [-11.163, -10.832, 14.341], [-7.133, -4.083, 14.384], [-5.809, -10.898, 14.383], [-8.491, -10.924, 14.374], [-4.512, -8.591, 14.38], [-8.496, -1.788, 14.42], [-7.117, -8.648, 14.434], [-8.475, -6.372, 14.436], [-9.83, -8.616, 14.448], [-5.823, -6.302, 14.461], [-3.129, -1.833, 14.491], [-4.499, -4.048, 14.476], [-5.85, -1.815, 14.492], [-10.494, -9.749, 16.615], [-3.819, -7.482, 16.569], [-2.456, -5.206, 16.648], [-2.471, -0.679, 16.648], [-6.479, -7.492, 16.641], [-6.503, -2.945, 16.655], [-1.137, -2.951, 16.611], [-7.829, -0.689, 16.614], [-5.14, -9.738, 16.611], [-5.128, -0.648, 16.62], [-9.144, -7.453, 16.62], [-7.832, -9.774, 16.625], [-5.116, -5.191, 16.63], [-7.827, -5.225, 16.629], [-3.825, -2.979, 16.65], [-3.133, -6.338, 18.876], [-7.14, -8.599, 18.889], [-3.13, -1.8, 18.892], [-11.151, -10.867, 18.886], [-7.144, -4.065, 18.899], [-4.476, -8.62, 18.875], [-8.493, -10.885, 18.886], [-4.484, -4.085, 18.893], [-8.486, -1.816, 18.893], [-8.487, -6.355, 18.892], [-1.818, -4.101, 18.881], [-5.825, -6.367, 18.887], [-5.824, -10.9, 18.887], [-9.836, -8.629, 18.881], [-5.829, -1.828, 18.898], [-5.141, -5.201, 21.141], [-9.142, -7.469, 21.134], [-5.137, -0.671, 21.151], [-5.142, -9.733, 21.128], [-1.13, -2.933, 21.138], [-6.484, -7.485, 21.135], [-10.496, -9.753, 21.135], [-6.481, -2.954, 21.153], [-2.478, -0.689, 21.135], [-2.483, -5.219, 21.142], [-3.827, -2.964, 21.147], [-7.828, -5.235, 21.141], [-7.831, -9.77, 21.149], [-3.826, -7.497, 21.131], [-7.829, -0.701, 21.141]]}, "structure_relaxed_in_r2scan": {"lattice_angstrom": [[-8.015, 0.0, 0.0], [-4.007, -11.334, 0.0], [2.011, 5.643, 40.043]], "species": ["Si", "Si", "Si", "Si", "Si", "Si", "Si", "Si", "Si", "Mo", "Mo", "Mo", "Mo", "Si", "Mo", "Si", "Mo", "Si", "Si", "Si", "Mo", "Si", "Mo", "Mo", "Si", "Mo", "Si", "Si", "Si", "Si", "Zn", "Zn", "Zn", "Zn", "Se", "Se", "Se", "Se", "Se", "Se", "Se", "Zn", "Zn", "Zn", "Se", "Zn", "Zn", "Zn", "Zn", "Zn", "Se", "Se", "Se", "Se", "Se", "Se", "Se", "Se", "Zn", "Zn", "Zn", "Zn", "Se", "Se", "Se", "Se", "Zn", "Zn", "Zn", "Zn", "Se", "Se", "Se", "Se", "Zn", "Zn", "Zn", "Zn", "Se", "Se", "Se", "Se", "Zn", "Zn", "Zn", "Zn", "Se", "Se", "Se", "Se", "Zn", "Zn", "Zn", "Zn", "Se", "Se", "Se", "Se", "Zn", "Zn", "Zn", "Zn", "Se", "Se", "Se", "Se", "Zn", "Zn", "Zn", "Zn", "Se", "Se", "Se", "Se", "Zn", "Zn", "Zn", "Zn", "Zn", "Se", "Zn", "Zn", "Zn", "Se", "Se", "Se", "Se", "Se", "Se", "Se", "Zn", "Zn", "Zn", "Zn", "Si", "Si", "Si", "Si", "Si", "Mo", "Mo", "Mo", "Si", "Mo", "Si", "Si", "Si", "Mo", "Si", "Mo", "Si", "Mo", "Mo", "Mo", "Mo", "Si", "Si", "Si", "Si", "Si", "Si", "Si", "Si", "Si", "Si", "Si", "Si", "Si", "Si", "Mo", "Mo", "Mo", "Mo", "Mo", "Si", "Si", "Si", "Si", "Si", "Si", "Si", "Si", "Si", "Si", "Mo", "Mo", "Mo", "Mo", "Mo", "Si", "Si", "Si", "Si", "Si"], "cartesian_positions_angstrom": [[-7.862, -2.942, -16.649], [-9.139, -5.15, -16.627], [-3.832, -5.188, -16.632], [-3.83, -9.733, -16.63], [-5.142, -7.413, -16.64], [-1.137, -0.602, -16.631], [-9.165, -9.702, -16.632], [-3.858, -0.655, -16.615], [-5.17, -2.911, -16.607], [-2.521, -2.903, -16.658], [-10.485, -7.455, -16.67], [-6.503, -0.639, -16.677], [-6.482, -5.175, -16.647], [-7.851, -7.449, -16.579], [-6.501, -9.714, -16.625], [-1.861, -1.764, -14.514], [-8.519, -4.001, -14.468], [-7.144, -1.775, -14.497], [-9.842, -6.29, -14.462], [-5.816, -8.575, -14.477], [-4.461, -6.346, -14.481], [-3.107, -8.58, -14.44], [-4.537, -1.752, -14.428], [-8.539, -8.546, -14.391], [-9.847, -10.869, -14.402], [-4.498, -10.863, -14.378], [-3.131, -4.053, -14.4], [-7.2, -10.796, -14.353], [-5.866, -4.147, -14.321], [-7.14, -6.244, -14.152], [-1.889, -2.987, -12.166], [-6.271, -2.758, -12.147], [-9.954, -8.386, -12.034], [-5.575, -9.053, -12.044], [-8.158, -1.047, -11.988], [-4.003, -7.074, -11.912], [-7.634, -7.4, -11.979], [-4.042, -1.683, -11.792], [-6.116, -4.241, -10.121], [-1.967, -4.292, -10.064], [-9.959, -9.863, -10.031], [-4.061, -5.574, -10.017], [-8.034, -5.742, -10.03], [-4.029, -0.027, -10.016], [-5.993, -10.015, -9.878], [-7.924, 0.066, -9.84], [-6.001, -2.886, -8.053], [-1.997, -2.858, -8.047], [-10.018, -8.485, -8.006], [-5.991, -8.465, -7.99], [-4.003, -7.048, -8.027], [-4.011, -1.455, -8.005], [-8.009, -7.093, -8.004], [-7.988, -1.463, -7.972], [-10.018, -9.918, -6.011], [-6.011, -9.918, -6.011], [-6.011, -4.25, -6.011], [-2.004, -4.25, -6.011], [-8.014, -5.667, -6.011], [-4.007, -5.667, -6.011], [-4.007, 0.0, -6.011], [0.0, 0.0, -6.011], [-8.014, -7.084, -4.007], [-4.007, -7.084, -4.007], [-4.007, -1.417, -4.007], [-8.014, -1.417, -4.007], [-6.011, -2.834, -4.007], [-2.004, -2.834, -4.007], [-6.011, -8.501, -4.007], [-10.018, -8.501, -4.007], [-6.011, -4.25, -2.004], [-2.004, -4.25, -2.004], [-6.011, -9.918, -2.004], [-10.018, -9.918, -2.004], [-4.007, 0.0, -2.004], [0.0, 0.0, -2.004], [-4.007, -5.667, -2.004], [-8.014, -5.667, -2.004], [-4.007, -1.417, 0.0], [-8.014, -1.417, 0.0], [-4.007, -7.084, 0.0], [-8.014, -7.084, 0.0], [-6.011, -8.501, 0.0], [-10.018, -8.501, 0.0], [-2.004, -2.834, 0.0], [-6.011, -2.834, 0.0], [-6.011, -9.918, 2.004], [-10.018, -9.918, 2.004], [-2.004, -4.25, 2.004], [-6.011, -4.25, 2.004], [-4.007, -5.667, 2.004], [-8.014, -5.667, 2.004], [0.0, 0.0, 2.004], [-4.007, 0.0, 2.004], [-4.007, -7.084, 4.007], [-8.014, -7.084, 4.007], [-8.014, -1.417, 4.007], [-4.007, -1.417, 4.007], [-2.004, -2.834, 4.007], [-6.011, -2.834, 4.007], [-10.018, -8.501, 4.007], [-6.011, -8.501, 4.007], [-2.004, -4.25, 6.011], [-6.011, -4.25, 6.011], [-10.018, -9.918, 6.011], [-6.011, -9.918, 6.011], [0.0, 0.0, 6.011], [-4.007, 0.0, 6.011], [-8.014, -5.667, 6.011], [-4.007, -5.667, 6.011], [-3.978, -1.466, 7.97], [-3.998, -7.092, 8.006], [-8.016, -1.457, 8.004], [-8.007, -7.048, 8.027], [-9.996, -8.464, 7.989], [-6.008, -8.485, 8.007], [-6.002, -2.859, 8.047], [-1.992, -2.888, 8.054], [-3.912, 0.062, 9.84], [-9.995, -10.018, 9.873], [-8.032, -0.026, 10.013], [-4.021, -5.743, 10.034], [-8.065, -5.577, 10.018], [-5.95, -9.866, 10.029], [-5.97, -4.296, 10.063], [-2.103, -4.241, 10.125], [-8.031, -1.68, 11.79], [-3.625, -7.41, 11.978], [-8.006, -7.08, 11.911], [-4.142, -1.055, 11.987], [-9.58, -9.057, 12.038], [-5.944, -8.393, 12.035], [-2.241, -2.749, 12.144], [-5.884, -2.995, 12.165], [-3.13, -6.262, 14.153], [-1.856, -4.166, 14.318], [-11.202, -10.816, 14.349], [-7.135, -4.074, 14.397], [-5.836, -10.889, 14.401], [-8.499, -10.885, 14.376], [-4.528, -8.567, 14.388], [-8.541, -1.774, 14.425], [-7.11, -8.6, 14.438], [-8.465, -6.366, 14.48], [-9.818, -8.597, 14.472], [-5.831, -6.31, 14.461], [-3.132, -1.798, 14.496], [-4.508, -4.022, 14.469], [-5.864, -1.785, 14.512], [-10.503, -9.736, 16.622], [-3.839, -7.471, 16.577], [-2.47, -5.198, 16.646], [-2.49, -0.661, 16.675], [-6.474, -7.477, 16.668], [-6.524, -2.925, 16.656], [-1.158, -2.934, 16.605], [-7.861, -0.677, 16.612], [-5.152, -9.724, 16.629], [-5.139, -0.624, 16.629], [-9.145, -7.435, 16.637], [-7.832, -9.755, 16.627], [-5.127, -5.173, 16.626], [-7.835, -5.209, 16.63], [-3.849, -2.964, 16.648], [-3.144, -6.324, 18.879], [-7.152, -8.586, 18.905], [-3.146, -1.788, 18.905], [-11.159, -10.858, 18.889], [-7.155, -4.052, 18.904], [-4.48, -8.605, 18.888], [-8.508, -10.864, 18.897], [-4.497, -4.067, 18.898], [-8.496, -1.801, 18.896], [-8.498, -6.337, 18.9], [-1.832, -4.085, 18.874], [-5.835, -6.349, 18.898], [-5.836, -10.882, 18.9], [-9.846, -8.615, 18.885], [-5.841, -1.813, 18.898], [-5.148, -5.192, 21.152], [-9.156, -7.457, 21.137], [-5.146, -0.658, 21.162], [-5.15, -9.72, 21.137], [-1.14, -2.92, 21.136], [-6.492, -7.469, 21.146], [-10.507, -9.735, 21.144], [-6.483, -2.939, 21.154], [-2.486, -0.67, 21.142], [-2.496, -5.197, 21.144], [-3.835, -2.949, 21.156], [-7.839, -5.215, 21.141], [-7.842, -9.753, 21.167], [-3.836, -7.481, 21.143], [-7.837, -0.683, 21.144]]}}, {"contact_face": "(110)", "contact_strains_percent": [2.5, 0.1], "area_angstrom2": 90.8, "formula": "Mo30Se53Si60Zn48", "electron_barrier_eV": 0.96, "hole_barrier_eV": 1.33, "interface_energy_J_per_m2": 1.82, "k_mesh": [4, 2, 1], "largest_force_eV_per_angstrom": 0.074, "relaxation_settled": true, "thickest_mixed_layer_angstrom": 0.0, "contact_atoms": 90, "contact_atoms_over_3.6_angstrom_from_the_semiconductors": 60, "structure_from_the_learned_potential": {"lattice_angstrom": [[-8.015, 0.0, 0.0], [-4.007, -11.334, 0.0], [-4.28, -2.862, 40.22]], "species": ["Si", "Si", "Si", "Si", "Si", "Si", "Si", "Si", "Mo", "Si", "Mo", "Si", "Mo", "Mo", "Mo", "Si", "Si", "Mo", "Mo", "Si", "Si", "Si", "Si", "Mo", "Mo", "Si", "Mo", "Si", "Si", "Si", "Se", "Se", "Se", "Se", "Zn", "Se", "Se", "Se", "Se", "Se", "Zn", "Zn", "Zn", "Zn", "Zn", "Zn", "Zn", "Zn", "Se", "Se", "Se", "Se", "Se", "Se", "Se", "Se", "Zn", "Zn", "Zn", "Zn", "Se", "Se", "Se", "Se", "Zn", "Zn", "Zn", "Zn", "Se", "Se", "Se", "Se", "Zn", "Zn", "Zn", "Zn", "Se", "Se", "Se", "Se", "Zn", "Zn", "Zn", "Zn", "Se", "Se", "Se", "Se", "Zn", "Zn", "Zn", "Zn", "Se", "Se", "Se", "Se", "Zn", "Zn", "Zn", "Zn", "Se", "Se", "Se", "Se", "Zn", "Zn", "Zn", "Zn", "Se", "Se", "Se", "Se", "Zn", "Zn", "Zn", "Zn", "Zn", "Zn", "Zn", "Se", "Zn", "Se", "Se", "Se", "Se", "Se", "Se", "Zn", "Zn", "Zn", "Se", "Si", "Si", "Si", "Si", "Si", "Si", "Mo", "Mo", "Mo", "Mo", "Mo", "Si", "Si", "Si", "Si", "Mo", "Mo", "Si", "Mo", "Si", "Si", "Mo", "Si", "Mo", "Si", "Si", "Si", "Si", "Si", "Si", "Mo", "Mo", "Mo", "Mo", "Mo", "Si", "Si", "Si", "Si", "Si", "Si", "Si", "Si", "Si", "Si", "Mo", "Mo", "Mo", "Mo", "Mo", "Si", "Si", "Si", "Si", "Si", "Si", "Si", "Si", "Si", "Si"], "cartesian_positions_angstrom": [[-1.515, -0.517, -16.958], [-6.925, -0.518, -16.959], [-9.51, -5.042, -16.959], [-6.947, -5.041, -16.96], [-5.505, -7.318, -16.933], [-2.938, -7.316, -16.933], [-2.926, -2.777, -16.9], [-5.528, -2.777, -16.89], [-8.226, -2.779, -16.953], [-9.528, -9.583, -16.86], [-4.222, -5.027, -16.947], [-6.926, -9.583, -16.86], [-4.219, -0.512, -16.889], [-8.226, -7.326, -16.89], [-4.218, -9.594, -16.851], [-2.789, -5.038, -14.79], [-5.66, -5.032, -14.788], [-4.221, -7.197, -14.738], [-8.224, -0.606, -14.748], [-5.651, -0.559, -14.741], [-9.642, -7.339, -14.738], [-6.812, -7.337, -14.734], [-2.785, -0.55, -14.735], [-4.224, -2.802, -14.717], [-8.239, -5.048, -14.715], [-1.537, -2.812, -14.721], [-8.223, -9.581, -14.666], [-6.92, -2.825, -14.669], [-10.897, -9.63, -14.548], [-5.544, -9.628, -14.545], [-4.212, -5.017, -12.909], [-4.216, -0.664, -12.835], [-8.224, -7.252, -12.804], [-4.203, -8.829, -12.738], [-8.536, -3.567, -12.361], [-8.192, -1.178, -12.183], [-10.051, -9.828, -10.141], [-6.065, -9.812, -10.105], [-1.898, -4.226, -10.134], [-6.033, -4.132, -10.114], [-0.05, 0.124, -10.036], [-4.015, -5.312, -9.616], [-8.057, -10.964, -9.588], [-7.928, -5.408, -9.481], [-10.063, -8.591, -8.093], [-5.992, -8.568, -8.071], [-1.944, -2.812, -8.04], [-6.048, -2.82, -8.029], [-8.011, -1.375, -8.054], [-4.0, -1.459, -8.02], [-4.005, -7.087, -8.013], [-8.027, -7.171, -7.938], [-10.018, -9.918, -6.011], [-6.011, -9.918, -6.011], [-6.011, -4.25, -6.011], [-2.004, -4.25, -6.011], [-8.014, -5.667, -6.011], [-4.007, -5.667, -6.011], [-4.007, 0.0, -6.011], [0.0, 0.0, -6.011], [-8.014, -7.084, -4.007], [-4.007, -7.084, -4.007], [-4.007, -1.417, -4.007], [-8.014, -1.417, -4.007], [-6.011, -2.834, -4.007], [-2.004, -2.834, -4.007], [-6.011, -8.501, -4.007], [-10.018, -8.501, -4.007], [-6.011, -4.25, -2.004], [-2.004, -4.25, -2.004], [-6.011, -9.918, -2.004], [-10.018, -9.918, -2.004], [-4.007, 0.0, -2.004], [0.0, 0.0, -2.004], [-4.007, -5.667, -2.004], [-8.014, -5.667, -2.004], [-4.007, -1.417, 0.0], [-8.014, -1.417, 0.0], [-4.007, -7.084, 0.0], [-8.014, -7.084, 0.0], [-6.011, -8.501, 0.0], [-10.018, -8.501, 0.0], [-2.004, -2.834, 0.0], [-6.011, -2.834, 0.0], [-6.011, -9.918, 2.004], [-10.018, -9.918, 2.004], [-2.004, -4.25, 2.004], [-6.011, -4.25, 2.004], [-4.007, -5.667, 2.004], [-8.014, -5.667, 2.004], [0.0, 0.0, 2.004], [-4.007, 0.0, 2.004], [-4.007, -7.084, 4.007], [-8.014, -7.084, 4.007], [-8.014, -1.417, 4.007], [-4.007, -1.417, 4.007], [-2.004, -2.834, 4.007], [-6.011, -2.834, 4.007], [-10.018, -8.501, 4.007], [-6.011, -8.501, 4.007], [-2.004, -4.25, 6.011], [-6.011, -4.25, 6.011], [-10.018, -9.918, 6.011], [-6.011, -9.918, 6.011], [0.0, 0.0, 6.011], [-4.007, 0.0, 6.011], [-8.014, -5.667, 6.011], [-4.007, -5.667, 6.011], [-7.986, -1.452, 7.997], [-8.019, -7.109, 8.015], [-4.003, -7.084, 8.011], [-4.029, -1.401, 8.024], [-2.019, -2.79, 7.982], [-6.004, -8.485, 7.989], [-10.023, -8.516, 8.038], [-5.992, -2.921, 8.083], [-7.988, 0.03, 9.871], [-4.122, -5.461, 9.843], [-7.897, -5.611, 9.959], [-1.956, -4.283, 9.918], [-3.998, -0.024, 10.07], [-5.976, -9.973, 9.978], [-10.035, -9.931, 10.114], [-6.062, -4.107, 10.172], [-7.874, -7.344, 11.802], [-4.187, -1.612, 11.856], [-4.009, -6.78, 11.896], [-2.232, -3.046, 11.947], [-5.7, -8.654, 11.986], [-10.082, -8.382, 11.998], [-8.361, -1.087, 12.382], [-9.771, -10.196, 14.204], [-5.789, -3.419, 14.255], [-7.214, -10.176, 14.271], [-7.173, -5.587, 14.301], [-9.779, -5.604, 14.31], [-3.174, -3.436, 14.312], [-8.523, -3.338, 14.317], [-4.519, -10.184, 14.323], [-4.479, -5.684, 14.348], [-8.512, -7.88, 14.353], [-4.471, -1.114, 14.375], [-7.025, -1.115, 14.386], [-3.132, -7.946, 14.403], [-5.837, -7.927, 14.408], [-1.916, -1.078, 14.438], [-0.473, -1.11, 16.529], [-8.511, -10.168, 16.551], [-11.198, -10.171, 16.488], [-4.502, -3.377, 16.566], [-5.807, -10.17, 16.498], [-7.182, -3.38, 16.503], [-8.498, -5.636, 16.567], [-1.785, -3.378, 16.506], [-4.5, -7.912, 16.569], [-3.179, -5.638, 16.524], [-5.811, -5.64, 16.533], [-7.209, -7.904, 16.554], [-9.815, -7.901, 16.567], [-3.207, -1.109, 16.602], [-5.795, -1.107, 16.606], [-8.501, -3.367, 18.797], [-4.493, -1.107, 18.822], [-4.496, -10.181, 18.794], [-8.504, -7.913, 18.805], [-4.494, -5.64, 18.8], [-5.812, -3.376, 18.795], [-1.792, -1.107, 18.813], [-9.82, -10.176, 18.794], [-5.807, -7.909, 18.795], [-9.811, -5.638, 18.796], [-3.177, -3.376, 18.793], [-7.194, -1.105, 18.817], [-7.187, -10.174, 18.793], [-3.185, -7.907, 18.8], [-7.19, -5.638, 18.802], [-8.502, -5.641, 21.052], [-4.494, -3.366, 21.046], [-0.486, -1.107, 21.079], [-8.502, -10.182, 21.058], [-4.495, -7.914, 21.04], [-5.806, -5.637, 21.038], [-1.79, -3.374, 21.043], [-5.806, -1.11, 21.08], [-5.803, -10.18, 21.042], [-9.816, -7.907, 21.032], [-3.178, -5.636, 21.036], [-7.195, -3.374, 21.044], [-3.179, -1.11, 21.079], [-11.199, -10.179, 21.042], [-7.186, -7.906, 21.032]]}, "structure_relaxed_in_r2scan": {"lattice_angstrom": [[-8.015, 0.0, 0.0], [-4.007, -11.334, 0.0], [-4.452, -3.253, 40.276]], "species": ["Si", "Si", "Si", "Si", "Si", "Si", "Si", "Si", "Mo", "Si", "Mo", "Si", "Mo", "Mo", "Mo", "Si", "Si", "Mo", "Mo", "Si", "Si", "Si", "Si", "Mo", "Mo", "Si", "Mo", "Si", "Si", "Si", "Se", "Se", "Se", "Se", "Zn", "Se", "Se", "Se", "Se", "Se", "Zn", "Zn", "Zn", "Zn", "Zn", "Zn", "Zn", "Zn", "Se", "Se", "Se", "Se", "Se", "Se", "Se", "Se", "Zn", "Zn", "Zn", "Zn", "Se", "Se", "Se", "Se", "Zn", "Zn", "Zn", "Zn", "Se", "Se", "Se", "Se", "Zn", "Zn", "Zn", "Zn", "Se", "Se", "Se", "Se", "Zn", "Zn", "Zn", "Zn", "Se", "Se", "Se", "Se", "Zn", "Zn", "Zn", "Zn", "Se", "Se", "Se", "Se", "Zn", "Zn", "Zn", "Zn", "Se", "Se", "Se", "Se", "Zn", "Zn", "Zn", "Zn", "Se", "Se", "Se", "Se", "Zn", "Zn", "Zn", "Zn", "Zn", "Zn", "Zn", "Se", "Zn", "Se", "Se", "Se", "Se", "Se", "Se", "Zn", "Zn", "Zn", "Se", "Si", "Si", "Si", "Si", "Si", "Si", "Mo", "Mo", "Mo", "Mo", "Mo", "Si", "Si", "Si", "Si", "Mo", "Mo", "Si", "Mo", "Si", "Si", "Mo", "Si", "Mo", "Si", "Si", "Si", "Si", "Si", "Si", "Mo", "Mo", "Mo", "Mo", "Mo", "Si", "Si", "Si", "Si", "Si", "Si", "Si", "Si", "Si", "Si", "Mo", "Mo", "Mo", "Mo", "Mo", "Si", "Si", "Si", "Si", "Si", "Si", "Si", "Si", "Si", "Si"], "cartesian_positions_angstrom": [[-1.549, -0.262, -16.941], [-6.968, -0.262, -16.937], [-9.563, -4.765, -16.959], [-6.966, -4.76, -16.957], [-5.555, -7.042, -16.952], [-2.962, -7.04, -16.951], [-2.957, -2.518, -16.913], [-5.566, -2.513, -16.899], [-8.264, -2.515, -16.94], [-9.552, -9.32, -16.928], [-4.264, -4.77, -16.938], [-6.973, -9.32, -16.928], [-4.252, -0.256, -16.901], [-8.266, -7.036, -16.91], [-4.256, -9.336, -16.886], [-2.84, -4.779, -14.782], [-5.692, -4.764, -14.761], [-4.26, -7.034, -14.782], [-8.251, -0.273, -14.708], [-5.68, -0.278, -14.746], [-9.683, -7.051, -14.75], [-6.848, -7.045, -14.75], [-2.81, -0.277, -14.724], [-4.253, -2.537, -14.737], [-8.285, -4.788, -14.742], [-1.59, -2.53, -14.725], [-8.259, -9.317, -14.739], [-6.933, -2.538, -14.647], [-10.835, -9.302, -14.738], [-5.682, -9.301, -14.738], [-4.235, -4.772, -12.888], [-4.248, -0.326, -12.848], [-8.257, -6.987, -12.824], [-4.244, -9.048, -12.883], [-8.731, -3.543, -12.373], [-7.97, -1.281, -12.159], [-10.058, -9.804, -10.146], [-6.055, -9.827, -10.124], [-1.906, -4.235, -10.127], [-6.031, -4.142, -10.099], [-0.037, 0.117, -10.069], [-4.027, -5.321, -9.595], [-8.066, -10.955, -9.598], [-7.925, -5.414, -9.477], [-10.056, -8.588, -8.091], [-5.982, -8.587, -8.083], [-1.943, -2.797, -8.041], [-6.051, -2.823, -8.03], [-8.005, -1.367, -8.057], [-4.005, -1.452, -8.02], [-4.004, -7.099, -8.004], [-8.016, -7.179, -7.934], [-10.018, -9.918, -6.011], [-6.011, -9.918, -6.011], [-6.011, -4.25, -6.011], [-2.004, -4.25, -6.011], [-8.014, -5.667, -6.011], [-4.007, -5.667, -6.011], [-4.007, 0.0, -6.011], [0.0, 0.0, -6.011], [-8.014, -7.084, -4.007], [-4.007, -7.084, -4.007], [-4.007, -1.417, -4.007], [-8.014, -1.417, -4.007], [-6.011, -2.834, -4.007], [-2.004, -2.834, -4.007], [-6.011, -8.501, -4.007], [-10.018, -8.501, -4.007], [-6.011, -4.25, -2.004], [-2.004, -4.25, -2.004], [-6.011, -9.918, -2.004], [-10.018, -9.918, -2.004], [-4.007, 0.0, -2.004], [0.0, 0.0, -2.004], [-4.007, -5.667, -2.004], [-8.014, -5.667, -2.004], [-4.007, -1.417, 0.0], [-8.014, -1.417, 0.0], [-4.007, -7.084, 0.0], [-8.014, -7.084, 0.0], [-6.011, -8.501, 0.0], [-10.018, -8.501, 0.0], [-2.004, -2.834, 0.0], [-6.011, -2.834, 0.0], [-6.011, -9.918, 2.004], [-10.018, -9.918, 2.004], [-2.004, -4.25, 2.004], [-6.011, -4.25, 2.004], [-4.007, -5.667, 2.004], [-8.014, -5.667, 2.004], [0.0, 0.0, 2.004], [-4.007, 0.0, 2.004], [-4.007, -7.084, 4.007], [-8.014, -7.084, 4.007], [-8.014, -1.417, 4.007], [-4.007, -1.417, 4.007], [-2.004, -2.834, 4.007], [-6.011, -2.834, 4.007], [-10.018, -8.501, 4.007], [-6.011, -8.501, 4.007], [-2.004, -4.25, 6.011], [-6.011, -4.25, 6.011], [-10.018, -9.918, 6.011], [-6.011, -9.918, 6.011], [0.0, 0.0, 6.011], [-4.007, 0.0, 6.011], [-8.014, -5.667, 6.011], [-4.007, -5.667, 6.011], [-7.983, -1.417, 8.015], [-8.024, -7.142, 7.991], [-4.013, -7.113, 7.99], [-4.03, -1.375, 8.039], [-2.029, -2.758, 7.981], [-6.008, -8.507, 8.009], [-10.024, -8.54, 8.052], [-5.984, -2.898, 8.081], [-7.975, 0.195, 9.789], [-4.178, -5.488, 9.807], [-7.956, -5.619, 9.878], [-2.003, -4.314, 9.859], [-3.957, -0.084, 10.182], [-6.004, -9.909, 10.051], [-9.959, -9.868, 10.162], [-6.115, -4.14, 10.127], [-7.637, -7.084, 12.061], [-4.25, -1.757, 11.853], [-3.954, -6.734, 11.904], [-2.295, -3.318, 12.012], [-5.376, -8.755, 12.132], [-9.956, -8.202, 12.016], [-8.605, -1.162, 12.491], [-9.978, -10.291, 14.301], [-5.963, -3.534, 14.306], [-7.423, -10.287, 14.318], [-7.364, -5.672, 14.061], [-9.999, -5.735, 14.363], [-3.41, -3.542, 14.317], [-8.771, -3.476, 14.339], [-4.728, -10.266, 14.4], [-4.655, -5.796, 14.428], [-8.722, -8.071, 14.405], [-4.684, -1.234, 14.444], [-7.234, -1.206, 14.423], [-3.352, -8.076, 14.373], [-6.044, -8.024, 14.473], [-2.142, -1.178, 14.451], [-0.686, -1.239, 16.57], [-8.721, -10.301, 16.623], [-11.408, -10.283, 16.549], [-4.714, -3.5, 16.616], [-6.019, -10.284, 16.545], [-7.393, -3.524, 16.534], [-8.7, -5.772, 16.601], [-2.001, -3.508, 16.518], [-4.702, -8.034, 16.648], [-3.387, -5.763, 16.568], [-6.026, -5.775, 16.544], [-7.415, -8.037, 16.59], [-10.029, -8.034, 16.586], [-3.409, -1.239, 16.619], [-6.009, -1.238, 16.631], [-8.709, -3.492, 18.844], [-4.699, -1.232, 18.868], [-4.704, -10.317, 18.857], [-8.71, -8.038, 18.866], [-4.7, -5.763, 18.861], [-6.022, -3.507, 18.824], [-2.005, -1.235, 18.833], [-10.034, -10.302, 18.834], [-6.018, -8.028, 18.832], [-10.019, -5.767, 18.815], [-3.381, -3.507, 18.83], [-7.399, -1.236, 18.839], [-7.39, -10.303, 18.83], [-3.387, -8.031, 18.844], [-7.394, -5.767, 18.832], [-8.71, -5.759, 21.098], [-4.7, -3.491, 21.099], [-0.694, -1.236, 21.109], [-8.709, -10.311, 21.105], [-4.704, -8.044, 21.093], [-6.015, -5.762, 21.089], [-2.004, -3.505, 21.092], [-6.019, -1.24, 21.094], [-6.016, -10.3, 21.086], [-10.024, -8.029, 21.087], [-3.385, -5.764, 21.081], [-7.398, -3.506, 21.087], [-3.383, -1.241, 21.092], [-11.405, -10.301, 21.087], [-7.396, -8.031, 21.084]]}}, {"contact_face": "(001)", "contact_strains_percent": [2.2, -3.7], "area_angstrom2": 90.8, "formula": "Mo36Se60Si72Zn58", "electron_barrier_eV": 1.12, "hole_barrier_eV": 1.17, "interface_energy_J_per_m2": 2.14, "k_mesh": [4, 4, 1], "largest_force_eV_per_angstrom": 0.089, "relaxation_settled": true, "thickest_mixed_layer_angstrom": 0.0, "contact_atoms": 108, "contact_atoms_over_3.6_angstrom_from_the_semiconductors": 92, "structure_from_the_learned_potential": {"lattice_angstrom": [[8.015, 5.667, 0.0], [-8.015, 5.667, 0.0], [0.435, -2.219, 46.746]], "species": ["Si", "Si", "Si", "Si", "Si", "Si", "Si", "Si", "Si", "Mo", "Mo", "Mo", "Mo", "Mo", "Mo", "Mo", "Mo", "Mo", "Si", "Si", "Si", "Si", "Si", "Si", "Si", "Si", "Si", "Se", "Zn", "Se", "Zn", "Zn", "Se", "Se", "Se", "Se", "Zn", "Zn", "Zn", "Zn", "Se", "Se", "Zn", "Se", "Se", "Se", "Se", "Zn", "Zn", "Zn", "Zn", "Zn", "Zn", "Zn", "Se", "Se", "Se", "Se", "Se", "Se", "Se", "Se", "Zn", "Zn", "Zn", "Zn", "Se", "Se", "Se", "Se", "Zn", "Zn", "Zn", "Zn", "Se", "Se", "Se", "Se", "Zn", "Zn", "Zn", "Zn", "Se", "Se", "Se", "Se", "Zn", "Zn", "Zn", "Zn", "Se", "Se", "Se", "Se", "Zn", "Zn", "Zn", "Zn", "Se", "Se", "Se", "Se", "Zn", "Zn", "Zn", "Zn", "Se", "Se", "Se", "Se", "Zn", "Zn", "Zn", "Zn", "Se", "Se", "Se", "Se", "Zn", "Zn", "Zn", "Zn", "Zn", "Zn", "Zn", "Se", "Se", "Se", "Se", "Zn", "Se", "Se", "Zn", "Zn", "Zn", "Zn", "Se", "Se", "Se", "Se", "Zn", "Zn", "Se", "Zn", "Se", "Si", "Si", "Si", "Si", "Si", "Si", "Si", "Si", "Si", "Mo", "Mo", "Mo", "Mo", "Mo", "Mo", "Mo", "Mo", "Mo", "Si", "Si", "Si", "Si", "Si", "Si", "Si", "Si", "Si", "Si", "Si", "Si", "Si", "Si", "Si", "Si", "Si", "Si", "Mo", "Mo", "Mo", "Mo", "Mo", "Mo", "Mo", "Mo", "Mo", "Si", "Si", "Si", "Si", "Si", "Si", "Si", "Si", "Si", "Si", "Si", "Si", "Si", "Si", "Si", "Si", "Si", "Si", "Mo", "Mo", "Mo", "Mo", "Mo", "Mo", "Mo", "Mo", "Mo", "Si", "Si", "Si", "Si", "Si", "Si", "Si", "Si", "Si"], "cartesian_positions_angstrom": [[2.829, 2.912, -18.836], [-6.966, 6.062, -18.832], [-2.498, 6.683, -18.833], [1.949, 7.322, -18.821], [-1.634, 2.276, -18.813], [-0.728, 9.214, -18.808], [0.148, 4.81, -18.8], [4.605, 5.432, -18.792], [-4.294, 4.16, -18.782], [-0.264, 7.01, -17.595], [-4.707, 6.368, -17.59], [0.577, 2.605, -17.586], [4.156, 7.639, -17.569], [-2.976, 8.884, -17.55], [2.369, 5.1, -17.55], [-2.072, 4.488, -17.542], [6.842, 5.741, -17.537], [1.491, 9.548, -17.512], [-6.925, 6.15, -16.307], [-0.757, 9.167, -16.289], [2.783, 2.836, -16.275], [-2.415, 6.742, -16.255], [1.954, 7.342, -16.243], [4.585, 5.412, -16.229], [-1.678, 2.287, -16.192], [0.124, 4.784, -16.187], [-4.282, 4.15, -16.142], [-5.798, 7.23, -14.202], [-4.103, 5.332, -14.005], [-1.695, 1.598, -13.914], [0.063, 5.495, -13.915], [4.276, 5.87, -13.904], [-2.081, 6.77, -13.872], [2.045, 7.013, -13.864], [-0.024, 10.015, -12.247], [4.05, 4.267, -12.065], [2.03, 2.84, -12.018], [-1.925, 8.575, -12.009], [-2.011, 2.953, -11.944], [1.85, 8.589, -11.917], [-4.087, 4.21, -11.887], [0.052, 4.246, -11.871], [-0.018, 11.25, -10.152], [-6.029, 7.07, -10.047], [6.021, 7.074, -10.032], [-1.998, 7.098, -10.033], [2.015, 7.082, -9.993], [4.025, 5.663, -10.024], [-4.011, 5.703, -9.967], [0.016, 5.707, -9.923], [2.003, 2.822, -8.03], [-2.007, 2.816, -8.021], [-1.989, 8.513, -8.016], [1.997, 8.518, -8.002], [0.001, 9.939, -8.046], [4.005, 4.245, -8.022], [-4.001, 4.248, -7.997], [-0.005, 4.232, -7.984], [2.004, 7.084, -6.011], [-2.004, 7.084, -6.011], [-2.004, 1.417, -6.011], [2.004, 1.417, -6.011], [-4.007, 5.667, -6.011], [0.0, 0.0, -6.011], [0.0, 5.667, -6.011], [4.007, 5.667, -6.011], [-4.007, 4.25, -4.007], [0.0, 9.918, -4.007], [0.0, 4.25, -4.007], [4.007, 4.25, -4.007], [-2.004, 8.501, -4.007], [2.004, 2.834, -4.007], [2.004, 8.501, -4.007], [-2.004, 2.834, -4.007], [-2.004, 7.084, -2.004], [2.004, 1.417, -2.004], [2.004, 7.084, -2.004], [-2.004, 1.417, -2.004], [0.0, 0.0, -2.004], [4.007, 5.667, -2.004], [-4.007, 5.667, -2.004], [0.0, 5.667, -2.004], [0.0, 9.918, 0.0], [4.007, 4.25, 0.0], [-4.007, 4.25, 0.0], [0.0, 4.25, 0.0], [2.004, 2.834, 0.0], [-2.004, 2.834, 0.0], [-2.004, 8.501, 0.0], [2.004, 8.501, 0.0], [2.004, 1.417, 2.004], [-2.004, 1.417, 2.004], [-2.004, 7.084, 2.004], [2.004, 7.084, 2.004], [4.007, 5.667, 2.004], [0.0, 5.667, 2.004], [0.0, 0.0, 2.004], [-4.007, 5.667, 2.004], [4.007, 4.25, 4.007], [0.0, 4.25, 4.007], [0.0, 9.918, 4.007], [-4.007, 4.25, 4.007], [-2.004, 2.834, 4.007], [2.004, 8.501, 4.007], [2.004, 2.834, 4.007], [-2.004, 8.501, 4.007], [-2.004, 1.417, 6.011], [2.004, 7.084, 6.011], [2.004, 1.417, 6.011], [-2.004, 7.084, 6.011], [0.0, 5.667, 6.011], [-4.007, 5.667, 6.011], [4.007, 5.667, 6.011], [0.0, 0.0, 6.011], [-0.006, 4.23, 7.982], [-4.001, 4.246, 7.997], [4.004, 4.242, 8.021], [0.001, 9.936, 8.044], [1.997, 8.516, 8.004], [-1.99, 8.511, 8.017], [-2.007, 2.813, 8.023], [2.002, 2.819, 8.031], [0.015, 5.702, 9.925], [-4.012, 5.696, 9.97], [4.023, 5.657, 10.024], [2.014, 7.077, 9.993], [-1.999, 7.093, 10.033], [6.02, 7.068, 10.031], [-6.03, 7.063, 10.044], [-0.019, 11.244, 10.153], [0.05, 4.237, 11.869], [-4.09, 4.203, 11.891], [1.848, 8.581, 11.919], [-2.015, 2.947, 11.943], [-1.929, 8.569, 12.01], [2.029, 2.834, 12.013], [4.047, 4.262, 12.065], [-0.027, 10.007, 12.249], [2.045, 6.996, 13.862], [-2.079, 6.761, 13.873], [4.277, 5.869, 13.902], [0.062, 5.486, 13.913], [-1.693, 1.588, 13.911], [-4.101, 5.331, 14.008], [-5.801, 7.222, 14.194], [-4.289, 4.131, 16.135], [0.115, 4.763, 16.181], [-1.684, 2.273, 16.188], [4.579, 5.394, 16.223], [1.95, 7.328, 16.237], [-2.42, 6.731, 16.25], [2.772, 2.815, 16.27], [-0.768, 9.147, 16.286], [-6.927, 6.142, 16.303], [1.48, 9.533, 17.508], [6.834, 5.725, 17.534], [-2.081, 4.474, 17.54], [2.362, 5.084, 17.546], [-2.985, 8.869, 17.548], [4.149, 7.622, 17.564], [0.568, 2.589, 17.585], [-4.716, 6.351, 17.588], [-0.271, 6.994, 17.591], [-4.304, 4.144, 18.777], [4.596, 5.415, 18.788], [0.141, 4.794, 18.797], [-0.737, 9.199, 18.806], [-1.643, 2.26, 18.807], [1.94, 7.308, 18.815], [-2.508, 6.668, 18.829], [-6.976, 6.045, 18.829], [2.819, 2.896, 18.832], [6.818, 5.731, 20.112], [0.586, 2.587, 20.126], [2.37, 5.1, 20.117], [1.492, 9.508, 20.113], [-4.744, 6.353, 20.125], [-2.967, 8.878, 20.121], [4.156, 7.62, 20.118], [-2.079, 4.466, 20.119], [-0.291, 6.99, 20.128], [-0.741, 9.196, 21.423], [-6.979, 6.042, 21.423], [2.819, 2.896, 21.427], [1.93, 7.307, 21.426], [-4.306, 4.154, 21.43], [-2.521, 6.675, 21.43], [4.599, 5.413, 21.427], [-1.637, 2.264, 21.426], [0.147, 4.787, 21.434], [6.825, 5.729, 22.706], [0.592, 2.581, 22.709], [2.374, 5.101, 22.707], [1.484, 9.508, 22.707], [-4.75, 6.359, 22.708], [-2.968, 8.879, 22.709], [4.155, 7.618, 22.709], [-2.078, 4.47, 22.708], [-0.296, 6.991, 22.71], [-0.743, 9.194, 24.035], [-6.978, 6.044, 24.033], [2.819, 2.897, 24.033], [1.93, 7.306, 24.035], [-4.304, 4.155, 24.032], [-2.522, 6.675, 24.035], [4.6, 5.415, 24.032], [-1.634, 2.266, 24.032], [0.149, 4.787, 24.032], [-0.296, 6.994, 25.319], [1.481, 9.506, 25.319], [-4.751, 6.359, 25.314], [2.375, 5.103, 25.316], [4.154, 7.618, 25.311], [-2.077, 4.471, 25.313], [-2.971, 8.877, 25.314], [6.823, 5.727, 25.314], [0.591, 2.581, 25.307], [-0.752, 9.194, 26.629], [-6.984, 6.051, 26.616], [2.813, 2.896, 26.623], [1.936, 7.305, 26.628], [-4.299, 4.149, 26.617], [-2.522, 6.675, 26.621], [4.6, 5.416, 26.623], [-1.636, 2.262, 26.622], [0.153, 4.787, 26.614]]}, "structure_relaxed_in_r2scan": {"lattice_angstrom": [[8.015, 5.667, 0.0], [-8.015, 5.667, 0.0], [0.444, -2.227, 46.803]], "species": ["Si", "Si", "Si", "Si", "Si", "Si", "Si", "Si", "Si", "Mo", "Mo", "Mo", "Mo", "Mo", "Mo", "Mo", "Mo", "Mo", "Si", "Si", "Si", "Si", "Si", "Si", "Si", "Si", "Si", "Se", "Zn", "Se", "Zn", "Zn", "Se", "Se", "Se", "Se", "Zn", "Zn", "Zn", "Zn", "Se", "Se", "Zn", "Se", "Se", "Se", "Se", "Zn", "Zn", "Zn", "Zn", "Zn", "Zn", "Zn", "Se", "Se", "Se", "Se", "Se", "Se", "Se", "Se", "Zn", "Zn", "Zn", "Zn", "Se", "Se", "Se", "Se", "Zn", "Zn", "Zn", "Zn", "Se", "Se", "Se", "Se", "Zn", "Zn", "Zn", "Zn", "Se", "Se", "Se", "Se", "Zn", "Zn", "Zn", "Zn", "Se", "Se", "Se", "Se", "Zn", "Zn", "Zn", "Zn", "Se", "Se", "Se", "Se", "Zn", "Zn", "Zn", "Zn", "Se", "Se", "Se", "Se", "Zn", "Zn", "Zn", "Zn", "Se", "Se", "Se", "Se", "Zn", "Zn", "Zn", "Zn", "Zn", "Zn", "Zn", "Se", "Se", "Se", "Se", "Zn", "Se", "Se", "Zn", "Zn", "Zn", "Zn", "Se", "Se", "Se", "Se", "Zn", "Zn", "Se", "Zn", "Se", "Si", "Si", "Si", "Si", "Si", "Si", "Si", "Si", "Si", "Mo", "Mo", "Mo", "Mo", "Mo", "Mo", "Mo", "Mo", "Mo", "Si", "Si", "Si", "Si", "Si", "Si", "Si", "Si", "Si", "Si", "Si", "Si", "Si", "Si", "Si", "Si", "Si", "Si", "Mo", "Mo", "Mo", "Mo", "Mo", "Mo", "Mo", "Mo", "Mo", "Si", "Si", "Si", "Si", "Si", "Si", "Si", "Si", "Si", "Si", "Si", "Si", "Si", "Si", "Si", "Si", "Si", "Si", "Mo", "Mo", "Mo", "Mo", "Mo", "Mo", "Mo", "Mo", "Mo", "Si", "Si", "Si", "Si", "Si", "Si", "Si", "Si", "Si"], "cartesian_positions_angstrom": [[2.811, 2.921, -18.848], [-6.968, 6.072, -18.835], [-2.492, 6.696, -18.844], [1.948, 7.332, -18.829], [-1.65, 2.291, -18.826], [-0.737, 9.226, -18.798], [0.14, 4.817, -18.813], [4.593, 5.443, -18.793], [-4.298, 4.176, -18.79], [-0.254, 7.021, -17.598], [-4.707, 6.39, -17.594], [0.56, 2.61, -17.591], [4.151, 7.651, -17.561], [-2.989, 8.897, -17.547], [2.349, 5.104, -17.569], [-2.077, 4.498, -17.562], [6.822, 5.766, -17.54], [1.505, 9.56, -17.508], [-6.903, 6.17, -16.311], [-0.784, 9.182, -16.282], [2.748, 2.864, -16.286], [-2.384, 6.721, -16.263], [1.979, 7.328, -16.23], [4.546, 5.408, -16.221], [-1.705, 2.322, -16.191], [0.119, 4.788, -16.18], [-4.276, 4.147, -16.14], [-5.803, 7.239, -14.212], [-4.13, 5.27, -13.999], [-1.681, 1.61, -13.941], [0.06, 5.466, -13.918], [4.299, 5.843, -13.909], [-2.103, 6.752, -13.886], [2.051, 7.017, -13.863], [-0.014, 10.014, -12.253], [4.061, 4.261, -12.06], [2.047, 2.838, -12.001], [-1.911, 8.572, -12.014], [-2.009, 2.937, -11.936], [1.85, 8.578, -11.904], [-4.084, 4.194, -11.861], [0.056, 4.234, -11.865], [-0.014, 11.237, -10.154], [-6.027, 7.062, -10.039], [6.027, 7.061, -10.027], [-1.991, 7.101, -10.034], [2.013, 7.076, -9.983], [4.022, 5.66, -10.021], [-4.003, 5.711, -9.955], [0.014, 5.702, -9.919], [2.001, 2.819, -8.028], [-2.006, 2.809, -8.023], [-1.988, 8.511, -8.014], [2.0, 8.517, -7.999], [0.005, 9.937, -8.043], [4.004, 4.241, -8.02], [-3.996, 4.247, -7.994], [-0.006, 4.229, -7.981], [2.004, 7.084, -6.011], [-2.004, 7.084, -6.011], [-2.004, 1.417, -6.011], [2.004, 1.417, -6.011], [-4.007, 5.667, -6.011], [0.0, 0.0, -6.011], [0.0, 5.667, -6.011], [4.007, 5.667, -6.011], [-4.007, 4.25, -4.007], [0.0, 9.918, -4.007], [0.0, 4.25, -4.007], [4.007, 4.25, -4.007], [-2.004, 8.501, -4.007], [2.004, 2.834, -4.007], [2.004, 8.501, -4.007], [-2.004, 2.834, -4.007], [-2.004, 7.084, -2.004], [2.004, 1.417, -2.004], [2.004, 7.084, -2.004], [-2.004, 1.417, -2.004], [0.0, 0.0, -2.004], [4.007, 5.667, -2.004], [-4.007, 5.667, -2.004], [0.0, 5.667, -2.004], [0.0, 9.918, 0.0], [4.007, 4.25, 0.0], [-4.007, 4.25, 0.0], [0.0, 4.25, 0.0], [2.004, 2.834, 0.0], [-2.004, 2.834, 0.0], [-2.004, 8.501, 0.0], [2.004, 8.501, 0.0], [2.004, 1.417, 2.004], [-2.004, 1.417, 2.004], [-2.004, 7.084, 2.004], [2.004, 7.084, 2.004], [4.007, 5.667, 2.004], [0.0, 5.667, 2.004], [0.0, 0.0, 2.004], [-4.007, 5.667, 2.004], [4.007, 4.25, 4.007], [0.0, 4.25, 4.007], [0.0, 9.918, 4.007], [-4.007, 4.25, 4.007], [-2.004, 2.834, 4.007], [2.004, 8.501, 4.007], [2.004, 2.834, 4.007], [-2.004, 8.501, 4.007], [-2.004, 1.417, 6.011], [2.004, 7.084, 6.011], [2.004, 1.417, 6.011], [-2.004, 7.084, 6.011], [0.0, 5.667, 6.011], [-4.007, 5.667, 6.011], [4.007, 5.667, 6.011], [0.0, 0.0, 6.011], [-0.007, 4.225, 7.977], [-3.997, 4.244, 7.99], [4.003, 4.238, 8.015], [0.004, 9.934, 8.041], [1.999, 8.516, 7.998], [-1.989, 8.51, 8.012], [-2.007, 2.807, 8.021], [2.0, 2.818, 8.025], [0.012, 5.699, 9.912], [-4.003, 5.707, 9.949], [4.021, 5.656, 10.014], [2.011, 7.071, 9.977], [-1.992, 7.097, 10.029], [6.026, 7.054, 10.02], [-6.028, 7.055, 10.031], [-0.016, 11.232, 10.152], [0.055, 4.224, 11.851], [-4.087, 4.185, 11.848], [1.846, 8.572, 11.897], [-2.011, 2.931, 11.925], [-1.912, 8.566, 12.009], [2.046, 2.832, 11.989], [4.059, 4.253, 12.047], [-0.015, 10.008, 12.25], [2.049, 7.002, 13.845], [-2.104, 6.739, 13.868], [4.3, 5.834, 13.891], [0.058, 5.454, 13.901], [-1.681, 1.598, 13.922], [-4.134, 5.262, 13.983], [-5.806, 7.225, 14.192], [-4.277, 4.126, 16.118], [0.117, 4.766, 16.158], [-1.704, 2.305, 16.171], [4.546, 5.388, 16.198], [1.978, 7.309, 16.209], [-2.387, 6.704, 16.241], [2.747, 2.846, 16.262], [-0.787, 9.162, 16.259], [-6.907, 6.152, 16.29], [1.503, 9.54, 17.484], [6.82, 5.745, 17.517], [-2.079, 4.48, 17.539], [2.347, 5.084, 17.545], [-2.992, 8.876, 17.523], [4.149, 7.632, 17.538], [0.558, 2.591, 17.567], [-4.709, 6.37, 17.568], [-0.255, 7.001, 17.574], [-4.3, 4.157, 18.766], [4.592, 5.423, 18.769], [0.138, 4.797, 18.79], [-0.739, 9.206, 18.774], [-1.651, 2.271, 18.802], [1.946, 7.313, 18.805], [-2.494, 6.677, 18.821], [-6.97, 6.052, 18.812], [2.809, 2.901, 18.824], [6.818, 5.736, 20.103], [0.583, 2.59, 20.128], [2.368, 5.103, 20.117], [1.491, 9.513, 20.106], [-4.743, 6.363, 20.122], [-2.969, 8.886, 20.114], [4.156, 7.627, 20.117], [-2.079, 4.474, 20.12], [-0.288, 6.998, 20.12], [-0.739, 9.203, 21.418], [-6.98, 6.045, 21.42], [2.818, 2.9, 21.43], [1.931, 7.313, 21.427], [-4.306, 4.163, 21.424], [-2.519, 6.682, 21.429], [4.599, 5.418, 21.421], [-1.638, 2.269, 21.427], [0.148, 4.793, 21.434], [6.825, 5.733, 22.708], [0.592, 2.585, 22.714], [2.375, 5.107, 22.711], [1.482, 9.511, 22.71], [-4.75, 6.363, 22.713], [-2.967, 8.884, 22.712], [4.154, 7.622, 22.713], [-2.079, 4.476, 22.712], [-0.295, 6.998, 22.714], [-0.742, 9.198, 24.064], [-6.978, 6.047, 24.061], [2.82, 2.902, 24.064], [1.929, 7.309, 24.066], [-4.305, 4.16, 24.061], [-2.521, 6.681, 24.066], [4.6, 5.417, 24.061], [-1.635, 2.27, 24.063], [0.15, 4.792, 24.063], [-0.293, 7.0, 25.359], [1.479, 9.508, 25.355], [-4.752, 6.362, 25.345], [2.378, 5.108, 25.351], [4.154, 7.624, 25.351], [-2.075, 4.477, 25.348], [-2.968, 8.88, 25.356], [6.823, 5.73, 25.347], [0.592, 2.585, 25.343], [-0.751, 9.198, 26.672], [-6.986, 6.051, 26.649], [2.814, 2.898, 26.659], [1.937, 7.308, 26.67], [-4.298, 4.157, 26.653], [-2.524, 6.68, 26.662], [4.602, 5.422, 26.659], [-1.634, 2.268, 26.656], [0.157, 4.792, 26.656]]}}, {"contact_face": "(001)", "contact_strains_percent": [4.2, -3.4], "area_angstrom2": 113.5, "formula": "Mo44Se66Si87Zn64", "electron_barrier_eV": 0.97, "hole_barrier_eV": 1.32, "interface_energy_J_per_m2": 2.09, "k_mesh": [4, 2, 1], "largest_force_eV_per_angstrom": 0.086, "relaxation_settled": true, "thickest_mixed_layer_angstrom": 0.0, "contact_atoms": 131, "contact_atoms_over_3.6_angstrom_from_the_semiconductors": 108, "structure_from_the_learned_potential": {"lattice_angstrom": [[-8.015, 5.667, 0.0], [-4.007, -11.334, 0.0], [2.463, -0.637, 42.844]], "species": ["Si", "Si", "Si", "Si", "Si", "Si", "Si", "Si", "Si", "Si", "Si", "Mo", "Mo", "Mo", "Mo", "Mo", "Mo", "Mo", "Mo", "Mo", "Mo", "Mo", "Si", "Si", "Si", "Si", "Si", "Si", "Si", "Si", "Si", "Si", "Se", "Zn", "Zn", "Se", "Zn", "Zn", "Zn", "Se", "Se", "Se", "Se", "Se", "Se", "Se", "Se", "Zn", "Se", "Zn", "Zn", "Zn", "Zn", "Zn", "Zn", "Zn", "Zn", "Zn", "Se", "Se", "Se", "Se", "Se", "Se", "Se", "Se", "Se", "Se", "Zn", "Zn", "Zn", "Zn", "Zn", "Se", "Se", "Se", "Se", "Se", "Zn", "Zn", "Zn", "Zn", "Zn", "Se", "Se", "Se", "Se", "Se", "Zn", "Zn", "Zn", "Zn", "Zn", "Se", "Se", "Se", "Se", "Se", "Zn", "Zn", "Zn", "Zn", "Zn", "Se", "Se", "Se", "Se", "Se", "Zn", "Zn", "Zn", "Zn", "Zn", "Se", "Se", "Se", "Se", "Se", "Zn", "Zn", "Zn", "Zn", "Zn", "Se", "Se", "Se", "Se", "Se", "Zn", "Zn", "Zn", "Zn", "Zn", "Se", "Se", "Se", "Se", "Se", "Zn", "Zn", "Zn", "Zn", "Zn", "Zn", "Zn", "Se", "Zn", "Se", "Se", "Zn", "Zn", "Se", "Se", "Se", "Se", "Se", "Se", "Zn", "Zn", "Zn", "Zn", "Se", "Si", "Si", "Si", "Si", "Si", "Si", "Si", "Si", "Si", "Si", "Si", "Mo", "Mo", "Mo", "Mo", "Mo", "Mo", "Mo", "Mo", "Mo", "Mo", "Mo", "Si", "Si", "Si", "Si", "Si", "Si", "Si", "Si", "Si", "Si", "Si", "Si", "Si", "Si", "Si", "Si", "Si", "Si", "Si", "Si", "Si", "Si", "Mo", "Mo", "Mo", "Mo", "Mo", "Mo", "Mo", "Mo", "Mo", "Mo", "Mo", "Si", "Si", "Si", "Si", "Si", "Si", "Si", "Si", "Si", "Si", "Si", "Si", "Si", "Si", "Si", "Si", "Si", "Si", "Si", "Si", "Si", "Si", "Mo", "Mo", "Mo", "Mo", "Mo", "Mo", "Mo", "Mo", "Mo", "Mo", "Mo", "Si", "Si", "Si", "Si", "Si", "Si", "Si", "Si", "Si", "Si", "Si"], "cartesian_positions_angstrom": [[-7.714, 4.145, -16.951], [-4.739, -5.679, -16.945], [-4.048, -1.031, -16.944], [-9.158, -5.134, -16.939], [-8.415, -0.557, -16.936], [-7.316, -7.75, -16.938], [-5.883, 1.518, -16.913], [-2.222, -3.596, -16.906], [-1.505, 1.028, -16.89], [-6.622, -3.089, -16.89], [-2.973, -8.209, -16.792], [-5.542, 3.837, -15.715], [-6.222, -0.776, -15.696], [-6.927, -5.418, -15.68], [-2.548, -5.827, -15.684], [-1.882, -1.269, -15.677], [-11.368, -4.94, -15.656], [-5.208, -7.99, -15.656], [-8.052, 1.81, -15.659], [-4.41, -3.348, -15.653], [-3.71, 1.286, -15.642], [-8.781, -2.848, -15.632], [-9.004, -5.422, -14.475], [-4.724, -5.703, -14.418], [-8.316, -0.438, -14.387], [-7.431, -7.653, -14.374], [-7.73, 4.111, -14.376], [-4.062, -1.018, -14.368], [-6.58, -3.155, -14.316], [-1.523, 1.065, -14.302], [-2.204, -3.581, -14.293], [-5.888, 1.526, -14.276], [-10.327, -3.987, -13.407], [-10.296, -1.475, -13.292], [-5.801, -8.944, -12.216], [-4.369, -6.765, -12.155], [-5.913, 2.456, -12.049], [-2.058, -2.906, -12.006], [-6.265, -2.682, -12.007], [-7.862, -7.48, -11.988], [-8.187, -1.035, -11.994], [-7.884, 4.002, -11.969], [-4.086, -1.409, -11.962], [-9.979, -4.194, -10.135], [-6.105, -4.157, -10.057], [-1.878, 1.327, -10.025], [-2.098, -4.176, -9.946], [-7.833, 5.653, -10.007], [-5.986, 1.374, -9.895], [-4.098, -5.569, -9.985], [-3.953, 0.049, -9.97], [-8.062, -5.624, -9.986], [-8.092, 0.157, -9.876], [-10.025, -2.916, -8.08], [-5.965, -8.526, -8.042], [-6.055, -2.807, -8.001], [-5.98, 2.868, -7.968], [-2.018, -2.78, -7.953], [-3.999, -7.076, -8.056], [-7.968, -7.101, -8.038], [-7.996, 4.236, -8.011], [-4.028, -1.412, -8.007], [-8.063, -1.413, -8.008], [-6.011, -4.25, -6.011], [-6.011, 1.417, -6.011], [-2.004, -4.25, -6.011], [-6.011, -9.918, -6.011], [-10.018, -4.25, -6.011], [-4.007, 0.0, -6.011], [-8.014, -5.667, -6.011], [0.0, 0.0, -6.011], [-4.007, -5.667, -6.011], [-8.014, 0.0, -6.011], [-4.007, -1.417, -4.007], [-8.014, -7.084, -4.007], [-8.014, 4.25, -4.007], [-4.007, -7.084, -4.007], [-8.014, -1.417, -4.007], [-6.011, -8.501, -4.007], [-6.011, -2.834, -4.007], [-10.018, -2.834, -4.007], [-2.004, -2.834, -4.007], [-6.011, 2.834, -4.007], [-6.011, -9.918, -2.004], [-6.011, -4.25, -2.004], [-10.018, -4.25, -2.004], [-2.004, -4.25, -2.004], [-6.011, 1.417, -2.004], [-4.007, -5.667, -2.004], [-4.007, 0.0, -2.004], [-8.014, 0.0, -2.004], [-4.007, -11.334, -2.004], [-8.014, -5.667, -2.004], [-4.007, -7.084, 0.0], [-4.007, -1.417, 0.0], [-8.014, -1.417, 0.0], [-8.014, 4.25, 0.0], [-8.014, -7.084, 0.0], [-2.004, -2.834, 0.0], [-6.011, -8.501, 0.0], [-6.011, 2.834, 0.0], [-10.018, -2.834, 0.0], [-6.011, -2.834, 0.0], [-2.004, -4.25, 2.004], [-6.011, -9.918, 2.004], [-6.011, 1.417, 2.004], [-10.018, -4.25, 2.004], [-6.011, -4.25, 2.004], [-4.007, -11.334, 2.004], [-4.007, -5.667, 2.004], [-8.014, -5.667, 2.004], [-8.014, 0.0, 2.004], [-4.007, 0.0, 2.004], [-8.014, 4.25, 4.007], [-4.007, -7.084, 4.007], [-8.014, -7.084, 4.007], [-8.014, -1.417, 4.007], [-4.007, -1.417, 4.007], [-10.018, -2.834, 4.007], [-2.004, -2.834, 4.007], [-6.011, -2.834, 4.007], [-6.011, 2.834, 4.007], [-6.011, -8.501, 4.007], [-10.018, -4.25, 6.011], [-2.004, -4.25, 6.011], [-6.011, -4.25, 6.011], [-6.011, 1.417, 6.011], [-6.011, -9.918, 6.011], [-8.014, 0.0, 6.011], [-4.007, -11.334, 6.011], [-4.007, 0.0, 6.011], [-8.014, -5.667, 6.011], [-4.007, -5.667, 6.011], [-8.049, -1.432, 7.986], [-3.998, -1.426, 7.996], [-4.047, -7.098, 8.019], [-7.981, 4.269, 8.042], [-7.991, -7.086, 8.054], [-1.976, -2.776, 7.946], [-6.032, -2.787, 7.957], [-5.977, 2.849, 8.006], [-10.065, -2.849, 8.034], [-6.005, -8.612, 8.134], [-7.984, 0.093, 9.888], [-4.07, -5.552, 9.929], [-2.006, -4.276, 9.855], [-3.823, 0.027, 9.963], [-5.902, 1.328, 9.929], [-6.097, -4.195, 9.934], [-8.048, -5.651, 10.04], [-0.057, 0.059, 10.036], [-10.067, -4.205, 10.111], [-1.97, 1.492, 10.246], [-3.933, -1.622, 11.874], [-8.127, -1.342, 11.883], [-7.888, 3.881, 11.892], [-4.363, -6.854, 11.934], [-10.313, -2.554, 11.926], [-6.112, -2.846, 11.931], [-1.954, -3.133, 11.964], [-5.872, 2.443, 12.072], [-8.226, -6.956, 12.209], [-5.609, 1.142, 14.16], [-4.434, -6.087, 14.207], [-1.952, -4.015, 14.189], [-6.288, -3.504, 14.212], [-3.8, -1.368, 14.262], [-8.147, -0.879, 14.26], [-7.52, 3.82, 14.275], [-10.687, -2.982, 14.259], [-8.833, -5.665, 14.281], [-1.206, 0.595, 14.313], [-7.08, -8.005, 14.33], [-3.412, 0.938, 15.514], [-7.787, 1.435, 15.537], [-8.492, -3.236, 15.54], [-4.132, -3.737, 15.547], [-11.043, -5.285, 15.552], [-4.872, -8.377, 15.549], [-5.969, -1.141, 15.572], [-6.658, -5.785, 15.584], [-5.268, 3.473, 15.587], [-2.301, -6.308, 15.585], [-1.625, -1.664, 15.607], [-5.6, 1.155, 16.783], [-1.95, -3.987, 16.794], [-6.312, -3.463, 16.799], [-10.683, -2.956, 16.804], [-1.228, 0.652, 16.818], [-4.485, -6.056, 16.821], [-8.865, -5.527, 16.833], [-3.796, -1.409, 16.832], [-8.143, -0.903, 16.83], [-7.437, 3.734, 16.84], [-7.055, -8.109, 16.839], [-5.966, -1.148, 18.124], [-8.501, -3.217, 18.12], [-6.68, -5.786, 18.126], [-5.239, 3.482, 18.126], [-7.786, 1.422, 18.12], [-2.314, -6.303, 18.126], [-11.06, -5.278, 18.124], [-1.6, -1.67, 18.13], [-4.136, -3.734, 18.122], [-4.859, -8.365, 18.117], [-3.421, 0.91, 18.116], [-5.6, 1.165, 19.425], [-8.147, -0.899, 19.429], [-6.324, -3.472, 19.432], [-8.874, -5.532, 19.427], [-7.422, 3.743, 19.427], [-1.955, -3.988, 19.432], [-10.692, -2.96, 19.428], [-1.228, 0.653, 19.421], [-3.781, -1.408, 19.427], [-4.501, -6.051, 19.43], [-7.053, -8.109, 19.421], [-5.962, -1.155, 20.708], [-8.508, -3.214, 20.716], [-6.688, -5.786, 20.709], [-5.232, 3.484, 20.704], [-7.783, 1.423, 20.707], [-2.316, -6.306, 20.709], [-11.061, -5.271, 20.707], [-1.592, -1.669, 20.705], [-4.14, -3.73, 20.71], [-4.863, -8.365, 20.704], [-3.413, 0.908, 20.704], [-5.598, 1.166, 22.024], [-8.146, -0.896, 22.035], [-6.327, -3.471, 22.039], [-8.878, -5.531, 22.034], [-7.42, 3.744, 22.026], [-1.954, -3.988, 22.03], [-10.692, -2.956, 22.037], [-1.227, 0.652, 22.027], [-3.777, -1.412, 22.028], [-4.503, -6.048, 22.034], [-7.053, -8.109, 22.027], [-5.238, 3.482, 23.296], [-7.783, 1.428, 23.299], [-5.96, -1.157, 23.307], [-8.511, -3.213, 23.324], [-11.067, -5.272, 23.305], [-1.591, -1.667, 23.303], [-2.313, -6.308, 23.311], [-4.867, -8.368, 23.308], [-3.413, 0.904, 23.296], [-4.142, -3.733, 23.306], [-6.694, -5.786, 23.312], [-5.597, 1.167, 24.607], [-8.131, -0.886, 24.616], [-6.335, -3.468, 24.645], [-8.892, -5.522, 24.62], [-7.422, 3.746, 24.607], [-1.953, -3.984, 24.615], [-10.685, -2.967, 24.634], [-1.229, 0.652, 24.613], [-3.774, -1.418, 24.607], [-4.497, -6.048, 24.609], [-7.058, -8.113, 24.601]]}, "structure_relaxed_in_r2scan": {"lattice_angstrom": [[-8.015, 5.667, 0.0], [-4.007, -11.334, 0.0], [2.473, -0.655, 42.884]], "species": ["Si", "Si", "Si", "Si", "Si", "Si", "Si", "Si", "Si", "Si", "Si", "Mo", "Mo", "Mo", "Mo", "Mo", "Mo", "Mo", "Mo", "Mo", "Mo", "Mo", "Si", "Si", "Si", "Si", "Si", "Si", "Si", "Si", "Si", "Si", "Se", "Zn", "Zn", "Se", "Zn", "Zn", "Zn", "Se", "Se", "Se", "Se", "Se", "Se", "Se", "Se", "Zn", "Se", "Zn", "Zn", "Zn", "Zn", "Zn", "Zn", "Zn", "Zn", "Zn", "Se", "Se", "Se", "Se", "Se", "Se", "Se", "Se", "Se", "Se", "Zn", "Zn", "Zn", "Zn", "Zn", "Se", "Se", "Se", "Se", "Se", "Zn", "Zn", "Zn", "Zn", "Zn", "Se", "Se", "Se", "Se", "Se", "Zn", "Zn", "Zn", "Zn", "Zn", "Se", "Se", "Se", "Se", "Se", "Zn", "Zn", "Zn", "Zn", "Zn", "Se", "Se", "Se", "Se", "Se", "Zn", "Zn", "Zn", "Zn", "Zn", "Se", "Se", "Se", "Se", "Se", "Zn", "Zn", "Zn", "Zn", "Zn", "Se", "Se", "Se", "Se", "Se", "Zn", "Zn", "Zn", "Zn", "Zn", "Se", "Se", "Se", "Se", "Se", "Zn", "Zn", "Zn", "Zn", "Zn", "Zn", "Zn", "Se", "Zn", "Se", "Se", "Zn", "Zn", "Se", "Se", "Se", "Se", "Se", "Se", "Zn", "Zn", "Zn", "Zn", "Se", "Si", "Si", "Si", "Si", "Si", "Si", "Si", "Si", "Si", "Si", "Si", "Mo", "Mo", "Mo", "Mo", "Mo", "Mo", "Mo", "Mo", "Mo", "Mo", "Mo", "Si", "Si", "Si", "Si", "Si", "Si", "Si", "Si", "Si", "Si", "Si", "Si", "Si", "Si", "Si", "Si", "Si", "Si", "Si", "Si", "Si", "Si", "Mo", "Mo", "Mo", "Mo", "Mo", "Mo", "Mo", "Mo", "Mo", "Mo", "Mo", "Si", "Si", "Si", "Si", "Si", "Si", "Si", "Si", "Si", "Si", "Si", "Si", "Si", "Si", "Si", "Si", "Si", "Si", "Si", "Si", "Si", "Si", "Mo", "Mo", "Mo", "Mo", "Mo", "Mo", "Mo", "Mo", "Mo", "Mo", "Mo", "Si", "Si", "Si", "Si", "Si", "Si", "Si", "Si", "Si", "Si", "Si"], "cartesian_positions_angstrom": [[-7.718, 4.166, -16.957], [-4.745, -5.642, -16.95], [-4.06, -1.028, -16.944], [-9.155, -5.112, -16.938], [-8.435, -0.547, -16.933], [-7.315, -7.733, -16.949], [-5.894, 1.526, -16.914], [-2.224, -3.548, -16.906], [-1.515, 1.067, -16.908], [-6.631, -3.072, -16.899], [-2.986, -8.177, -16.825], [-5.532, 3.863, -15.723], [-6.232, -0.751, -15.697], [-6.915, -5.421, -15.672], [-2.572, -5.8, -15.677], [-1.89, -1.207, -15.67], [-11.39, -4.922, -15.658], [-5.19, -7.966, -15.662], [-8.048, 1.875, -15.66], [-4.414, -3.316, -15.646], [-3.725, 1.31, -15.64], [-8.803, -2.844, -15.651], [-8.984, -5.399, -14.478], [-4.727, -5.734, -14.401], [-8.335, -0.377, -14.393], [-7.451, -7.66, -14.381], [-7.724, 4.134, -14.389], [-4.079, -0.98, -14.371], [-6.613, -3.223, -14.337], [-1.511, 1.163, -14.319], [-2.19, -3.546, -14.304], [-5.905, 1.484, -14.273], [-10.349, -3.965, -13.449], [-10.282, -1.433, -13.314], [-5.752, -9.021, -12.175], [-4.357, -6.789, -12.148], [-5.906, 2.374, -12.058], [-2.051, -2.928, -12.025], [-6.259, -2.703, -12.052], [-7.833, -7.541, -12.018], [-8.147, -1.003, -12.021], [-7.863, 4.002, -11.99], [-4.08, -1.394, -11.98], [-9.979, -4.199, -10.133], [-6.099, -4.152, -10.068], [-1.867, 1.292, -9.972], [-2.095, -4.185, -9.952], [-7.819, 5.632, -10.003], [-5.975, 1.367, -9.871], [-4.105, -5.575, -9.988], [-3.949, 0.03, -9.961], [-8.058, -5.608, -9.985], [-8.082, 0.154, -9.876], [-10.023, -2.921, -8.084], [-5.959, -8.518, -8.034], [-6.056, -2.81, -8.007], [-5.968, 2.871, -7.962], [-2.014, -2.789, -7.96], [-3.992, -7.074, -8.051], [-7.961, -7.092, -8.044], [-7.988, 4.227, -8.004], [-4.026, -1.423, -7.996], [-8.064, -1.416, -8.007], [-6.011, -4.25, -6.011], [-6.011, 1.417, -6.011], [-2.004, -4.25, -6.011], [-6.011, -9.918, -6.011], [-10.018, -4.25, -6.011], [-4.007, 0.0, -6.011], [-8.014, -5.667, -6.011], [0.0, 0.0, -6.011], [-4.007, -5.667, -6.011], [-8.014, 0.0, -6.011], [-4.007, -1.417, -4.007], [-8.014, -7.084, -4.007], [-8.014, 4.25, -4.007], [-4.007, -7.084, -4.007], [-8.014, -1.417, -4.007], [-6.011, -8.501, -4.007], [-6.011, -2.834, -4.007], [-10.018, -2.834, -4.007], [-2.004, -2.834, -4.007], [-6.011, 2.834, -4.007], [-6.011, -9.918, -2.004], [-6.011, -4.25, -2.004], [-10.018, -4.25, -2.004], [-2.004, -4.25, -2.004], [-6.011, 1.417, -2.004], [-4.007, -5.667, -2.004], [-4.007, 0.0, -2.004], [-8.014, 0.0, -2.004], [-4.007, -11.334, -2.004], [-8.014, -5.667, -2.004], [-4.007, -7.084, 0.0], [-4.007, -1.417, 0.0], [-8.014, -1.417, 0.0], [-8.014, 4.25, 0.0], [-8.014, -7.084, 0.0], [-2.004, -2.834, 0.0], [-6.011, -8.501, 0.0], [-6.011, 2.834, 0.0], [-10.018, -2.834, 0.0], [-6.011, -2.834, 0.0], [-2.004, -4.25, 2.004], [-6.011, -9.918, 2.004], [-6.011, 1.417, 2.004], [-10.018, -4.25, 2.004], [-6.011, -4.25, 2.004], [-4.007, -11.334, 2.004], [-4.007, -5.667, 2.004], [-8.014, -5.667, 2.004], [-8.014, 0.0, 2.004], [-4.007, 0.0, 2.004], [-8.014, 4.25, 4.007], [-4.007, -7.084, 4.007], [-8.014, -7.084, 4.007], [-8.014, -1.417, 4.007], [-4.007, -1.417, 4.007], [-10.018, -2.834, 4.007], [-2.004, -2.834, 4.007], [-6.011, -2.834, 4.007], [-6.011, 2.834, 4.007], [-6.011, -8.501, 4.007], [-10.018, -4.25, 6.011], [-2.004, -4.25, 6.011], [-6.011, -4.25, 6.011], [-6.011, 1.417, 6.011], [-6.011, -9.918, 6.011], [-8.014, 0.0, 6.011], [-4.007, -11.334, 6.011], [-4.007, 0.0, 6.011], [-8.014, -5.667, 6.011], [-4.007, -5.667, 6.011], [-8.055, -1.445, 7.976], [-3.998, -1.43, 7.991], [-4.053, -7.107, 8.015], [-7.992, 4.28, 8.051], [-7.99, -7.093, 8.046], [-1.976, -2.774, 7.942], [-6.032, -2.791, 7.959], [-5.991, 2.867, 7.988], [-10.071, -2.858, 8.041], [-6.007, -8.627, 8.14], [-7.998, 0.076, 9.874], [-4.081, -5.569, 9.929], [-2.019, -4.29, 9.838], [-3.826, 0.016, 9.961], [-5.912, 1.305, 9.869], [-6.112, -4.215, 9.928], [-8.071, -5.666, 10.031], [-0.08, 0.046, 10.069], [-10.08, -4.224, 10.109], [-1.985, 1.493, 10.252], [-3.934, -1.627, 11.88], [-8.144, -1.326, 11.889], [-7.885, 3.847, 11.924], [-4.357, -6.831, 11.971], [-10.327, -2.597, 11.94], [-6.134, -2.875, 11.927], [-1.958, -3.212, 11.978], [-5.854, 2.341, 12.037], [-8.234, -6.97, 12.239], [-5.611, 1.161, 14.149], [-4.403, -6.048, 14.216], [-1.95, -4.07, 14.196], [-6.274, -3.411, 14.22], [-3.879, -1.381, 14.253], [-8.144, -0.874, 14.254], [-7.534, 3.788, 14.301], [-10.658, -2.997, 14.261], [-8.825, -5.647, 14.292], [-1.196, 0.634, 14.323], [-7.097, -7.961, 14.334], [-3.416, 0.947, 15.457], [-7.782, 1.453, 15.528], [-8.481, -3.228, 15.544], [-4.128, -3.719, 15.535], [-11.048, -5.285, 15.512], [-4.856, -8.323, 15.553], [-5.979, -1.096, 15.574], [-6.656, -5.755, 15.574], [-5.261, 3.501, 15.606], [-2.291, -6.306, 15.588], [-1.641, -1.667, 15.615], [-5.597, 1.183, 16.783], [-1.949, -3.988, 16.797], [-6.298, -3.424, 16.798], [-10.683, -2.942, 16.799], [-1.236, 0.654, 16.803], [-4.479, -6.048, 16.825], [-8.866, -5.527, 16.836], [-3.811, -1.393, 16.829], [-8.145, -0.903, 16.836], [-7.455, 3.742, 16.845], [-7.051, -8.078, 16.838], [-5.965, -1.127, 18.139], [-8.5, -3.207, 18.128], [-6.678, -5.771, 18.14], [-5.237, 3.5, 18.139], [-7.784, 1.436, 18.131], [-2.315, -6.289, 18.139], [-11.06, -5.264, 18.127], [-1.6, -1.658, 18.133], [-4.132, -3.718, 18.13], [-4.857, -8.352, 18.118], [-3.417, 0.928, 18.119], [-5.598, 1.181, 19.426], [-8.144, -0.884, 19.437], [-6.32, -3.456, 19.431], [-8.871, -5.514, 19.435], [-7.422, 3.755, 19.431], [-1.954, -3.978, 19.436], [-10.69, -2.953, 19.424], [-1.228, 0.671, 19.417], [-3.776, -1.392, 19.426], [-4.5, -6.032, 19.437], [-7.05, -8.1, 19.422], [-5.958, -1.14, 20.719], [-8.507, -3.201, 20.723], [-6.688, -5.774, 20.718], [-5.232, 3.497, 20.713], [-7.782, 1.436, 20.717], [-2.316, -6.295, 20.717], [-11.064, -5.261, 20.711], [-1.592, -1.657, 20.711], [-4.138, -3.717, 20.719], [-4.864, -8.354, 20.708], [-3.41, 0.92, 20.711], [-5.595, 1.178, 22.057], [-8.144, -0.877, 22.064], [-6.325, -3.458, 22.069], [-8.877, -5.518, 22.062], [-7.419, 3.753, 22.054], [-1.953, -3.973, 22.06], [-10.692, -2.944, 22.059], [-1.224, 0.66, 22.051], [-3.775, -1.4, 22.058], [-4.501, -6.037, 22.061], [-7.051, -8.099, 22.054], [-5.237, 3.495, 23.33], [-7.78, 1.441, 23.342], [-5.956, -1.139, 23.336], [-8.511, -3.202, 23.368], [-11.067, -5.261, 23.337], [-1.59, -1.656, 23.337], [-2.311, -6.292, 23.339], [-4.865, -8.358, 23.336], [-3.408, 0.919, 23.332], [-4.136, -3.724, 23.347], [-6.691, -5.778, 23.343], [-5.592, 1.174, 24.643], [-8.131, -0.879, 24.64], [-6.335, -3.464, 24.668], [-8.887, -5.515, 24.641], [-7.424, 3.761, 24.636], [-1.954, -3.975, 24.651], [-10.685, -2.95, 24.655], [-1.23, 0.662, 24.642], [-3.775, -1.399, 24.639], [-4.495, -6.047, 24.636], [-7.052, -8.095, 24.624]]}}], "notes_on_the_results": {"notes": ["in cell 2 the two interfaces together are rich in the semiconductor's anions, as the search could choose among a face's endings and add atoms; a real contact with fewer to draw on could have another barrier", "the search could add or remove atoms at the chemical potentials given, as if from a reservoir, and the interface energy includes what that gained; had the two crystals been their only source, with pure elements left over, the same cells would give 2.20 J/m², or less if those elements reacted in turn", "the calculated gap is 0.2 to 0.4 eV narrower than the measured one"]}, "run_times": ["structure search with the learned potential PET-MAD, 6 runs (191 to 261 atoms): 612 to 957 s each on 16 vCPUs (AMD EPYC, Intel Xeon).", "r²SCAN relaxation in our DFT code, 2 runs (191 to 194 atoms): 503 to 992 s each on 16 vCPUs (AMD EPYC, Intel Xeon).", "r²SCAN single point in our DFT code (194 atoms): 480 s on 60 vCPUs (Intel Xeon).", "r²SCAN single point in our DFT code, 3 runs (191 to 261 atoms): 174 to 939 s each on 60 vCPUs (Intel Xeon).", "r²SCAN relaxation in our DFT code, 2 runs (226 to 261 atoms): 295 to 349 s each on 60 vCPUs (AMD EPYC)."]}